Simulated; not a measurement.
{"subject": "Segregation of P in place of Cu to the coincidence interface of Al-terminated θ-CuAl2(001) with Ti(0001)", "series": ["Guests in place of Cu at the coincidence interface of Al-terminated θ-CuAl2(001) with Ti(0001), in which the guest changes", "P in place of Cu at the interfaces of CuAl2 (θ phase), in which the other material or the faces that meet changes"], "method": "Plane-wave PAW r²SCAN, at a cutoff of 450 eV, with no spin–orbit coupling, zero-point energy or entropy. The periodic cell has 150 sites and one guest for every 1.08 nm² of the interface, 8.5 Å from its images. Its size is fixed, and its second interface, whose atoms are held, is 12.4 Å away across the CuAl2. The learned potential PET-MAD proposed forms at the interface from 38 starts. r²SCAN relaxed 6 of those forms, mostly the likeliest to be lowest. The perfect crystal, in a cell of 96 sites, was searched likewise. Throughout, the perfect crystal included, the guest replaces one Cu atom. It may prefer another sort of site, which isn't compared here. A guest beside a vacancy wasn't tried, and a large one may lie lower there. Nor was it tried on the sites of the Ti or inside that, where it may lie lower. Relaxations ran to 0.015 eV/Å, looser than the program's default, on 4 k-points with a Gaussian smearing of 0.25 eV. Each energy is a single point on 26 k-points, at a smearing of 0.15 eV, with a search for lower electronic states, extrapolated to no smearing. In those the program solves a few k-points and interpolates to the rest, which isn't its default, and the search's trials take a coarser mesh. The other cells' meshes are about as dense. The other methods are such single points on r²SCAN's lowest structures, scaled to their own volume of CuAl2: PBEsol (360 eV, lengths × 1.0011) and RPBE (360 eV, lengths × 1.0199). Neighbours are an element's atoms up to 1.25 times as far as its nearest. A Bader charge is left out where the program warned that the basins are ill-defined. A segregation energy is a form's energy less that of the guest's lowest form in the perfect crystal, so a negative one means that the interface binds it. Whether the guest would dissolve or precipitate isn't tested.", "known_errors": "In our tests on 6 cases at interfaces, twice the area moved the lowest segregation energy by 0.04 eV on average (8% of the mean size, and at most 0.11 eV), and the change in the work of separation by 0.07 eV on average (8% of the mean size, and at most 0.18 eV). Harder searches on other potentials found a form over 0.05 eV lower, in the bulk or at the interface, in none of 20 random cases, and on the faces in 4 of 20. None of those tests had a compound wire or SiO2. ", "lab_check": "Too few measurements could be compared to pass or fail our segregation energies at interfaces. Against the only one, a loosely measured enthalpy at Al's interface with Al₂O₃, r²SCAN bound the guest too weakly, by 57% of the measured size.", "clean_interface": {"method": "r²SCAN", "surface_cells_of_wire_and_partner": [3, 15], "angle_between_their_shortest_lattice_vectors_deg": 15.0, "wire_strain_percent": 0, "partner_principal_strains_percent": [0.1, -3.6], "wire_thickness_A": 12.4, "partner_thickness_A": 9.3, "wire_atoms_in_a_full_layer": 18, "wire_atoms_added_at_the_interface": 0, "wires_outer_layers": [{"atoms": 18, "spacing_from_the_partners_first_layer_A": 2.48}], "pairs_across_the_interface": {"Al-Ti": {"shortest_A": 2.63, "within_3.37_A": {"pairs_per_nm2": 43.5, "mean_A": 2.87}}, "Cu-Ti": {"shortest_A": 2.8, "within_3.5_A": {"pairs_per_nm2": 5.6, "mean_A": 2.9}}}, "work_of_separation_J_m2": 3.29, "parted_face": "The faces keep the interface's own arrangement or number of atoms, so they aren't both perfect.", "work_of_adhesion_against_a_perfect_face_J_m2": 3.26, "work_of_parting_one_layer_within_the_wire_J_m2": 2.17, "partner": "Every layer of it has distorted, by 0.51 to 0.76 Å.", "doubts": ["Some of these results are doubtful; see the notes after them."], "found_by": "learned potentials' searches over translations and the number of the wire's formula units, with the lowest forms relaxed in r²SCAN. The orientation and termination were chosen, and the interface was kept sharp.", "notes_on_the_results": {"doubts": ["It has an electronic state 0.10 eV a cell below the one in which it was relaxed."]}}, "doubts": ["Some of these results are doubtful; see the notes after them."], "in_the_perfect_crystal": [{"form": "in place of Cu", "r²SCAN": {"site_without_the_guest": {"neighbours": "2 Cu at a mean 2.40 Å and 8 Al at a mean 2.56 Å", "Voronoi_volume_A3": 12.1}, "guest_to_neighbours_A": {"Cu": [2.37, 2.37], "Al": [2.65, 2.65, 2.65, 2.65, 2.65, 2.65, 2.65, 2.66]}, "guest_Voronoi_volume_A3": 13.2, "largest_move_of_the_host_A": 0.1, "guest_Bader_charge_e": -2.15}}], "at_the_interface": [{"form": "off its site, 0.8 Å from the plane, with one Cu site left empty 2.3 Å away", "such_places_per_nm2": 0.93, "r²SCAN": {"site_without_the_guest": {"neighbours": "8 Al at a mean 2.57 Å, 1 Cu at a mean 2.51 Å and 1 Ti at a mean 2.92 Å", "Voronoi_volume_A3": 13.2}, "guest_off_that_site_A": 2.32, "guest_to_neighbours_A": {"Ti": [2.41, 2.57, 2.73, 2.75], "Al": [2.52, 2.53, 2.56, 2.57], "Cu": [2.93]}, "guest_Voronoi_volume_A3": 15.5, "largest_move_of_the_host_A": 1.45, "segregation_energy_eV": -2.03}}, {"form": "off its site, 0.8 Å from the plane, with one Cu site (the tightest) left empty 2.4 Å away", "such_places_per_nm2": 0.93, "r²SCAN": {"site_without_the_guest": {"neighbours": "8 Al at a mean 2.55 Å, 1 Cu at a mean 2.51 Å and 1 Ti at a mean 3.01 Å", "Voronoi_volume_A3": 13.1}, "guest_off_that_site_A": 2.38, "guest_to_neighbours_A": {"Ti": [2.45, 2.58, 2.69, 2.74], "Al": [2.51, 2.52, 2.56, 2.6], "Cu": [2.93]}, "guest_Voronoi_volume_A3": 15.4, "largest_move_of_the_host_A": 1.46, "segregation_energy_eV": -2.02}}, {"form": "off its site, 0.8 Å from the plane, with one Cu site left empty 2.8 Å away", "such_places_per_nm2": 0.93, "r²SCAN": {"site_without_the_guest": {"neighbours": "1 Cu at a mean 2.45 Å, 8 Al at a mean 2.59 Å and 1 Ti at a mean 2.80 Å", "Voronoi_volume_A3": 13.3}, "guest_off_that_site_A": 2.81, "guest_to_neighbours_A": {"Cu": [2.35], "Al": [2.47, 2.56, 2.57, 2.66], "Ti": [2.48, 2.56, 2.67, 2.72]}, "guest_Voronoi_volume_A3": 13.7, "largest_move_of_the_host_A": 1.49, "segregation_energy_eV": -1.86}}, {"form": "off its site, 0.4 Å from the plane, with one Cu site (the roomiest) left empty 2.0 Å away", "such_places_per_nm2": 0.93, "r²SCAN": {"site_without_the_guest": {"neighbours": "1 Cu at a mean 2.47 Å, 8 Al at a mean 2.61 Å and 1 Ti at a mean 2.83 Å", "Voronoi_volume_A3": 13.6}, "guest_off_that_site_A": 2.05, "guest_to_neighbours_A": {"Al": [2.34, 2.39, 2.51], "Ti": [2.35, 2.48, 2.76, 2.85]}, "guest_Voronoi_volume_A3": 16.1, "largest_move_of_the_host_A": 0.64, "segregation_energy_eV": -0.8}}, {"form": "in place of Cu, 2.3 Å from the plane", "such_places_per_nm2": 0.93, "r²SCAN": {"site_without_the_guest": {"neighbours": "1 Cu at a mean 2.40 Å, 8 Al at a mean 2.58 Å and 1 Ti at a mean 2.92 Å", "Voronoi_volume_A3": 13.1}, "guest_to_neighbours_A": {"Cu": [2.3], "Al": [2.49, 2.5, 2.51, 2.56, 2.71, 2.77, 2.79], "Ti": [2.75]}, "guest_Voronoi_volume_A3": 14.0, "largest_move_of_the_host_A": 0.51, "guest_Bader_charge_e": -2.21, "segregation_energy_eV": -0.44}}, {"form": "in place of Cu, 2.3 Å from the plane", "such_places_per_nm2": 0.93, "r²SCAN": {"site_without_the_guest": {"neighbours": "1 Cu at a mean 2.40 Å, 8 Al at a mean 2.57 Å and 1 Ti at a mean 2.93 Å", "Voronoi_volume_A3": 13.1}, "guest_to_neighbours_A": {"Cu": [2.32], "Al": [2.48, 2.5, 2.53, 2.55, 2.72, 2.78, 2.82], "Ti": [2.77]}, "guest_Voronoi_volume_A3": 14.1, "largest_move_of_the_host_A": 0.41, "guest_Bader_charge_e": -2.2, "segregation_energy_eV": -0.43}}], "lowest_form": {"segregation_energy_eV": {"r²SCAN": -2.03, "PBEsol": -1.75, "RPBE": -1.76}, "agreement": "The methods agree on the sign. In r²SCAN, PBEsol and RPBE the interface binds the guest. They span 0.28 eV, or 14% of the largest."}, "cohesion": {"method": "The cell is parted between its two materials by 13 Å of vacuum, with a dipole correction, and relaxed. The change in the work of separation is the guest's energy on the faces less that in its lowest form at the interface (Rice and Wang's measure), so a positive one strengthens it and a negative one embrittles it. This is ideal brittle parting, with no plasticity, and it matters only as far as the guest gathers there. r²SCAN relaxed 5 of the potential's forms on the faces. The two materials stay joined at the cell's second interface.", "lab_check": "This sort missed its lab check, of the sign of a guest's effect on adhesion. With the guest in the lowest form that counted on either face, r²SCAN (in some cases r²SCAN+rVV10) had the right sign in 12 of 13 cases where it lowers a measured adhesion, and in 6 of 11 where it raises one (3 of 11 before we found values on oxides' faces unsound, and stopped counting them). With the guest kept on the wire's face those were 9 of 13 and 9 of 11. Most of the measurements are loose, and a bare face can be far more reactive than a real one.", "doubts": ["Some of these results are doubtful; see the notes after them."], "with_the_guest_on_the_face_of_the_wire": {"form": "1.2 Å beyond the outermost plane of the face of CuAl2, with one Cu site left empty 2.1 Å away", "r²SCAN": {"site_without_the_guest": {"neighbours": "1 Cu at a mean 2.46 Å and 8 Al at a mean 2.54 Å", "Voronoi_volume_A3": 13.9}, "guest_off_that_site_A": 2.12, "guest_to_neighbours_A": {"Al": [2.45, 2.45, 2.46, 2.46]}, "largest_move_of_the_host_A": 0.15, "change_in_work_function_eV": 0.3, "segregation_energy_eV": -1.3}, "change_in_work_of_separation_eV_per_guest": {"r²SCAN": 0.73, "PBEsol": 0.83, "RPBE": 0.61}, "at_this_coverage": {"r²SCAN": {"J_m2": 0.11, "percent_of_the_clean_work": 3.3}}, "agreement": "The methods agree on the sign. In r²SCAN, PBEsol and RPBE it raises the work of this parting, which isn't the easiest. They span 0.22 eV, or 27% of the largest."}, "with_the_guest_on_the_face_of_the_other_material": {"form": "1.3 Å beyond the outermost plane of the face of Ti, with one Cu site left empty on the other face", "r²SCAN": {"site_without_the_guest": {"neighbours": "8 Al at a mean 2.54 Å and 1 Cu at a mean 2.47 Å", "Voronoi_volume_A3": 13.8}, "guest_to_neighbours_A": {"Ti": [2.42, 2.42, 2.57, 2.58]}, "largest_move_of_the_host_A": 0.36, "change_in_work_function_eV": 0.1, "segregation_energy_eV": -2.47}, "change_in_work_of_separation_eV_per_guest": {"r²SCAN": -0.44, "PBEsol": -0.2, "RPBE": -0.34}, "at_this_coverage": {"r²SCAN": {"J_m2": -0.07, "percent_of_the_clean_work": -2.0}}, "agreement": "The methods agree on the sign. In r²SCAN, PBEsol and RPBE it lowers the work of separation of the interface. They span 0.24 eV, or 55% of the largest."}, "notes_on_the_results": {"doubts": ["In r²SCAN, PBEsol and RPBE, on the faces, the cell without the guest is magnetic, and the guest can change its moments.", "The clean CuAl2 parts more easily within itself, so this isn't where the joint would break, and its own atoms may also gain by staying on the other face.", "So its faces are metastable, and the value of a guest that disturbs them is unsure by up to about 0.3 eV."]}}, "structure": {"about": "The lowest form at the interface, relaxed in r²SCAN, in Å, from the guest outwards. The interface is normal to z.", "cell": [[6.001, 6.001, 0.0], [-12.001, 6.001, 0.0], [-1.724, -0.366, 21.631]], "atoms": "P 0.00 0.00 0.00; Ti 0.34 -1.60 1.77; Al -1.74 1.82 -0.23; Al 1.86 -1.67 -0.40; Al 0.72 2.45 -0.15; Ti -0.43 1.36 2.13; Al 0.26 0.11 -2.56; Ti -2.33 -0.54 1.32; Ti 2.21 0.74 1.46; Cu 2.40 1.00 -1.36; Al -0.20 -3.72 -0.35; Al -2.74 -0.91 -2.59; Al -1.66 2.05 -2.90; Al -2.72 -2.92 -0.23; Cu -3.66 1.10 -1.42; Al 1.26 -2.71 -2.83; Al 4.23 -0.33 -0.05; Cu -0.76 -1.78 -3.80; Ti 0.88 -0.04 4.23; Cu -0.83 4.04 -1.41; Al 1.31 3.16 -2.70; Ti 3.25 -2.01 2.12; Al 3.35 -0.93 -2.66; Ti -1.63 -3.46 2.27; Ti -1.08 4.12 1.36; Ti -1.34 -1.48 4.01; Ti -3.54 2.17 1.70; Cu 2.28 1.11 -3.78; Ti 1.85 -4.07 1.33; Al -4.68 -0.94 -0.28; Ti -2.50 0.95 3.98; Ti 1.16 -2.66 4.04; Al 3.95 -3.22 -0.20; Al -3.60 3.68 -0.48; Ti -0.11 3.30 4.03; Ti 2.39 2.11 4.15; Al 1.30 -0.90 -5.01; Ti -4.22 -2.41 2.00; Cu 2.20 -4.54 -1.48; Al -1.69 0.19 -5.09; Ti 3.61 -0.22 4.01; Al 0.25 2.10 -5.06; Al 4.28 2.25 -2.64; Cu -3.73 1.10 -3.92; Ti -5.05 -0.01 2.34; Cu -0.75 4.15 -3.88; Al -5.72 1.61 -0.28; Cu 5.60 -1.91 -1.46; Ti 5.71 0.38 2.09; Ti -3.93 -1.27 4.57; Al -4.60 3.13 -2.90; Al -5.70 0.08 -2.68; Ti -2.78 3.58 4.42; Ti -0.62 1.45 6.15; Al -2.79 -2.78 -5.00; Al 0.18 -3.86 -5.08; Al -2.79 5.16 -2.74; Ti 5.98 -2.24 1.35; Ti -3.68 5.00 2.09; Al 4.42 -3.97 -2.76; Cu -0.75 -1.79 -6.26; Cu 2.25 -4.81 -3.87; Al 3.23 -2.77 -5.04; Al -2.78 3.18 -5.13; Al 4.35 0.20 -5.03; Cu 2.28 1.16 -6.18; Ti -4.97 2.10 4.02; Al 6.17 0.29 -2.76; Cu 5.32 -1.87 -3.86; Ti 2.28 -5.10 4.00; Ti 0.33 -1.74 6.67; Al 6.94 -0.17 -0.20; Ti -2.15 -0.61 6.59; Al -4.68 -0.91 -5.09; Ti 2.96 -2.06 6.05; Ti 2.58 0.54 6.54; Ti 4.38 -3.55 4.43; Ti -1.85 -3.25 6.33; Cu -3.70 1.10 -6.34; Ti 1.51 2.96 6.64; Al 0.38 0.12 -7.42; Ti 6.07 -1.38 4.07; Ti 5.64 1.28 4.68; Cu -0.69 4.13 -6.27; Ti -3.27 1.80 6.63; Ti -7.37 1.34 1.98; Ti -0.98 4.10 6.59; Al -1.61 2.08 -7.39; Ti 1.50 -4.21 6.62; Al -5.78 2.04 -5.12; Al 1.27 -2.82 -7.43; Al 3.25 -1.01 -7.30; Al -2.76 -0.93 -7.60; Al -8.18 0.05 -0.22; Ti -5.44 0.31 6.12; Cu 2.25 -4.84 -6.25; Ti -7.25 -0.27 4.06; Al 1.33 3.07 -7.65; Cu 5.31 -1.86 -6.24; Ti 5.09 -0.61 6.67; Ti 0.49 0.10 8.63; Al 4.31 2.17 -7.30; Cu -0.60 -1.82 -8.72; Cu 2.49 0.90 -8.54; Al 7.36 -0.89 -5.08; Ti -4.21 5.12 6.30; Ti 3.09 -0.98 8.58; Ti -5.78 2.99 6.49; Al -7.68 0.21 -5.07; Ti -1.56 -2.04 8.85; Ti -0.09 2.83 8.83; Al -4.67 3.15 -7.41; Al 4.28 -3.88 -7.39; Ti -4.26 -1.01 8.34; Al -2.74 5.17 -7.40; Al -5.78 0.21 -7.48; Cu -3.66 1.24 -8.74; Ti -2.27 0.83 9.26; Cu -0.80 4.16 -8.65; Ti -0.61 -4.65 8.47; Ti 1.17 -2.76 9.22; Al -0.93 0.78 -9.62; Al 6.21 0.18 -7.45; Ti 2.68 1.72 9.20; Ti -3.07 3.74 8.54; Ti 4.15 -3.45 8.36; Cu 2.19 -4.79 -8.64; Ti -5.17 1.57 8.59; Cu 5.26 -1.86 -8.65; Ti -8.04 0.60 6.60; Cu 1.02 -0.56 -10.47; Ti 2.28 -5.55 8.78; Al -4.60 -0.99 -9.75; Al 1.83 1.85 -10.57; Al 0.86 -3.07 -10.41; Cu 4.40 2.04 -9.75; Al 3.53 -0.40 -10.46; Al -1.87 -1.65 -10.80; Al -2.42 2.91 -10.58; Ti 6.22 -1.72 9.27; Cu -1.78 3.06 10.80; Ti -7.00 -0.50 9.11; Cu 3.79 -2.28 10.65; Al 4.13 -3.66 -10.13; Al 4.33 0.08 10.81; Cu -4.79 0.13 10.68; Cu 0.65 -5.41 10.67; Al -1.56 5.49 -10.56; Al -5.06 2.10 -10.71; Al 7.70 -1.26 -9.56"}, "notes_on_the_results": {"doubts": ["In r²SCAN, at the interface, the cell without the guest is magnetic, which may be an artefact."]}, "run_times": ["relaxations with the learned potential PET-MAD, which propose the guest's sites, 3 runs (96 to 150 atoms): 83 to 230 s each on 16 vCPUs (Intel Xeon).", "r²SCAN relaxation, 16 runs (96 to 150 atoms): 80 to 1,622 s each on 8 vCPUs (AMD EPYC, Intel Xeon).", "r²SCAN single point, with a search for lower electronic states, in the DFT code, 2 runs (96 atoms): 375 to 403 s each on 8 vCPUs (AMD EPYC).", "PBEsol stresses of the perfect crystal, for its lattice, in the DFT code (6 atoms): 51 s on 16 vCPUs (AMD EPYC).", "PBEsol single point, with a search for lower electronic states, in the DFT code, 2 runs (96 atoms): 158 to 162 s each on 8 vCPUs (AMD EPYC).", "RPBE stresses of the perfect crystal, for its lattice, in the DFT code (6 atoms): 49 s on 16 vCPUs (AMD EPYC).", "RPBE single point, with a search for lower electronic states, in the DFT code, 2 runs (96 atoms): 138 to 191 s each on 8 vCPUs (AMD EPYC).", "r²SCAN single point, with a search for lower electronic states, in the DFT code (150 atoms): 2,812 s on 16 vCPUs (AMD EPYC).", "r²SCAN single point, with a search for lower electronic states, in the DFT code, 6 runs (150 atoms): 838 to 2,196 s each on 32 vCPUs (AMD EPYC, AMD EPYC 9755).", "PBEsol single point, with a search for lower electronic states, in the DFT code, 2 runs (150 atoms): 478 to 480 s each on 16 vCPUs (AMD EPYC).", "RPBE single point, with a search for lower electronic states, in the DFT code, 2 runs (150 atoms): 520 to 1,180 s each on 16 vCPUs (AMD EPYC, Intel Xeon).", "r²SCAN relaxation, 8 runs (150 atoms): 1,210 to 6,052 s each on 16 vCPUs (AMD EPYC, Intel Xeon, Intel Xeon 6975P-C).", "r²SCAN single point, with a search for lower electronic states, in the DFT code (150 atoms): 88 s on one H200.", "r²SCAN relaxation, 2 runs (150 atoms): 47 to 56 s each on one H100.", "r²SCAN single point, with a search for lower electronic states, in the DFT code, 3 runs (150 atoms): 106 to 176 s each on one H100.", "PBEsol single point, with a search for lower electronic states, in the DFT code, 2 runs (150 atoms): 52 to 76 s each on one H100.", "PBEsol single point, with a search for lower electronic states, in the DFT code (150 atoms): 78 s on one H200.", "RPBE single point, with a search for lower electronic states, in the DFT code, 2 runs (150 atoms): 63 to 95 s each on one H100.", "RPBE single point, with a search for lower electronic states, in the DFT code (150 atoms): 129 s on one H200."]}